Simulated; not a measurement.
{"formula": "Ag2NiO2", "space_group": "R-3m", "property": "magnetic ground state among collinear orders", "method": {"name": "r²SCAN+U (U = 2.4 eV on Ni)", "program": "dft", "known_error": "On oxides and halides with a U in our tests, it told rightly whether a magnet has a net moment or is an antiferromagnet in 158 of 184, missed measured ordered moments by 0.3 μB on average, and gave an order to 10 of 11 that really have none. Its competing phases and elements may have used one too. Put on one zero, their energies agreed within 0.13 meV per atom in nine of ten, but about one magnetic run in fifty ended in another state."}, "notes": ["The moments are spins alone, and a site's is that within a sphere whose radius is about 0.4 of its atom's shortest bond."], "caution": "Some of these results are doubtful; see the notes after them.", "values": {"magnetic_order": "antiferromagnetic", "kind_of_order_is_decided_in_this_method": true, "net_moment_μB_per_formula_unit": 0.0, "site_moments_μB": {"Ni": [1.43, -1.43], "O": [0.08, -0.08]}, "list_of_orders": [{"order": "the ground state's order (spins opposed in none of the Ni–Ni pairs at 2.97 Å and all at 8.00 Å)", "energy_meV_per_magnetic_atom": -5.0}, {"order": "spins opposed in none of the Ni–Ni pairs at 2.97 Å and half at 8.00 Å", "energy_meV_per_magnetic_atom": -2.4}, {"order": "parallel spins", "energy_meV_per_magnetic_atom": 0}, {"order": "spins opposed in 2/3 of the Ni–Ni pairs at 2.97 Å and 1/3 at 8.00 Å", "energy_meV_per_magnetic_atom": 6.6}]}, "structure": {"cell": {"a": 2.967, "c": 23.437}, "sites": [["Ag", "6c", 0, 0, 0.2146], ["Ni", "3a", 0, 0, 0], ["O", "6c", 0, 0, 0.3788]], "relaxed_in": "r²SCAN+U (U = 2.4 eV on Ni)", "starting_structure": "a measured one from the Crystallography Open Database"}, "ground_state": {"method": "r²SCAN+U", "program": "dft", "energy_above_hull_meV_per_atom": 32}, "notes_on_the_results": {"notes": ["By their coarse meshes of k-points, the list's energies can be several meV off.", "Spins are parallel out to 7.85 Å, and opposed in all of the Ni–Ni pairs at 8.00 Å and in all at 8.53 Å. The spins form alternating (001) layers, 7.8 Å apart.", "This is the lowest state found from nine collinear starts. The list's distances and energies, per Ni, are from rougher runs with fewer k-points, on the structure relaxed from parallel spins. With the full k-points, and relaxed only where that promised a gain, this state lies 6.5 meV per Ni below parallel spins. Relaxing this order promised next to no gain, so its structure is the one to which the parallel start relaxed. The list leaves out further states, from +8.3 up.", "The electrons with a U may settle in several states, and this is the lowest that a search found in this cell.", "The crystal comes out as a metal with its U, which suits insulators: a U favours moments, and an order of charges or orbitals that would open a gap can be missed."]}}